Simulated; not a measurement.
{"formula": "Eu2AuGe3", "space_group": "Fmmm", "property": "surface energy and work function", "of": {"face": "(0 0 1)", "termination": "half a plane of Eu, with 2 Ge at 1.22 Å beneath it as cut"}, "method": {"name": "r²SCAN on a slab", "program": "dft", "known_error": "In our r²SCAN tests on four faces of Fe and Ni, work functions were 0.25 to 1.0 eV too low, and Fe's mean surface energy matched measurement; other magnets' are untested."}, "notes": ["The slab was started in the crystal's magnetic order, and no other was tried at the face.", "The surface stress is rough: in our test on one face of a metal, it went from 0.8 to 1.9 N/m with the mesh and the thickness.", "The moments are sizes, for each element's outermost atoms, however deep those lie. Each is within a sphere whose radius is about 0.4 of its atom's shortest bond, so a change in that bond at the face changes the value by that alone.", "The cut leaves half of one plane on each side, and a face that ends in a whole plane can have very different values.", "The cut breaks 26.3 Eu–Ge (3.28 to 3.35 Å), 5.3 Eu–Au (3.34 Å) and 5.3 Ge–Ge (2.45 Å) bonds per nm², for the two new faces together.", "The slab is bare and stoichiometric. A learned potential (PET-OMat) chose its cut and starting positions, from which r²SCAN relaxed it, with its middle held. A reconstruction may have been missed, and no other thickness was tried.", "The values leave out spin–orbit coupling.", "The remaining notes are on the crystal's structure and ground state.", "r²SCAN puts Eu's filled 4f levels too high, which narrows the gap of a compound of divalent Eu or closes it, and its volume can be 5% too small.", "r²SCAN can choose the wrong magnetic order in a metal."], "caution": "The crystal's structure or ground state is in some doubt; see the notes after the results.", "values": {"surface_energy_J_per_m2": 1.02, "work_function_eV": 2.71, "tensile_surface_stress_averaged_over_directions_N_per_m": 0.8, "outer_atoms_move_out_from_slab_middle_A": {"Eu": -0.07}, "moment_within_spheres_of_topmost_atoms_μB": {"Eu": 6.8}, "their_moment_within_spheres_in_the_crystal_μB": {"Eu": 6.81}}, "structure": {"cell": {"a": 8.589, "b": 8.865, "c": 14.85}, "sites": [["Eu", "8f", 0.25, 0.25, 0.25], ["Eu", "8h", 0, 0.2466, 0], ["Au", "8i", 0, 0, 0.3335], ["Ge", "8i", 0, 0, 0.1648], ["Ge", "16n", 0.2483, 0, 0.0824]], "relaxed_in": "r²SCAN", "starting_structure": "a measured one from the Crystallography Open Database", "slab": {"atoms": 48, "thickness_A": 14.9, "surface_cell": {"a": 8.59, "b": 8.86, "gamma": 90.0}}}, "ground_state": {"method": "r²SCAN", "program": "dft", "energy_above_hull_meV_per_atom": 0, "magnetic_order": "ferromagnetic", "kind_of_order_is_decided_in_this_method": false}, "notes_on_the_results": {"notes": ["Another cut of this face gives 1.05 J/m², as the mean of its two sides.", "The remaining notes are on the crystal's structure and ground state.", "The magnetic order is undecided, since the lowest states are too close to rank with confidence.", "Spin–orbit coupling takes the ground state's density of states at the Fermi level from 0.43 to 0.91 per eV per atom. So large a change may come from a sharp peak, and is then unreliable."]}, "run_times": {"this_property": ["The learned potential PET-OMat, first guess at the structure, which DFT may not use (12 atoms): 11 s on 4 vCPUs (AMD EPYC).", "The learned potential PET-OMat, screening and relaxations of candidate slabs, 3 runs (at most 96 atoms): from 70 s (1 face) to 7.1 min (13 faces) on 16 vCPUs, summing to 10 min.", "r²SCAN relaxation in a fixed cell, 6 runs (spin-polarised, cell with vacuum): from 2.6 min (24 atoms, 36 k-points, 5 steps) to 5.9 min (36 atoms, 25 k-points, 6 steps) on 16 vCPUs (Intel Xeon), summing to 23 min.", "r²SCAN single point, 10 runs (spin-polarised): from 30 s (12 atoms, 9×9×9 k-mesh) to 6.7 min (36 atoms, 49 k-points, cell with vacuum) on 16 vCPUs, summing to 36 min.", "Together these used 18 vCPU-hours.", "These runs were for 6 cuts of its faces together."]}}